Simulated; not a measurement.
{"formula": "BiBO3", "space_group": "P2_1/c", "property": "Seebeck coefficient against doping and temperature", "of": {"carriers": "electrons"}, "method": {"name": "Boltzmann equation at a constant relaxation time, on r²SCAN's bands with spin–orbit coupling", "program": "The DFT code and BoltzTraP2 26.3.1", "known_error": "In our only tests with gaps over 1 eV in r²SCAN, on three oxides and TiCoSb, whose gaps reach 2.2 eV, it fell short of all 14 measured coefficients, typically by a third."}, "notes": ["BoltzTraP2 interpolated the bands from 275 k-points that symmetry leaves distinct, and misses further points near the edges by about 1 meV.", "Each mass is that of one parabolic band with as many electrons and the same conductivity or Seebeck coefficient.", "The values without an axis are for grains of all orientations side by side. In so low a symmetry the axes are the conductivity's principal ones, which are found anew at each doping and temperature.", "While one sign of carrier conducts, the coefficient depends on how the relaxation time changes with energy, and not on its length. The second set of values has scattering in proportion to the density of states, which in doped crystals missed measurements by more, nearly always falling short, and sometimes had the wrong sign.", "Doping only moves the Fermi level in the static crystal's bands, which is crude at 10²¹ per cm³. Phonon drag and polarons are left out, and whether the crystal can be so doped or so heated isn't calculated.", "The remaining notes are on the crystal's structure and ground state.", "With spin–orbit coupling a gap in r²SCAN is usually too narrow, so it needn't be nearer the real one than the gap without."], "caution": "Some of these results are doubtful; see the notes after them.", "structure": {"cell": {"a": 6.616, "b": 5.052, "c": 8.321, "beta": 109.25}, "sites": [["Bi", "4e", 0.2414, 0.2395, 0.1237], ["B", "4e", 0.2895, 0.7472, 0.8878], ["O", "4e", 0.1651, 0.6229, 0.4663], ["O", "4e", 0.2614, 0.0223, 0.363], ["O", "4e", 0.4296, 0.615, 0.3281]], "relaxed_in": "r²SCAN", "starting_structure": "a measured one from the Crystallography Open Database"}, "values": {"net_doping_per_cm3": [1e+18, 1e+19, 1e+20, 1e+21], "seebeck_coefficient_microvolt_per_K": {"300 K": [-725, -527, -332, -153], "600 K": [-795, -596, -398, -201], "900 K": [-818, -620, -421, -221]}, "seebeck_coefficient_with_scattering_by_density_of_states_microvolt_per_K": {"300 K": [-666, -468, -277, -135], "600 K": [-782, -584, -388, -202], "900 K": [-820, -621, -423, -227]}, "seebeck_coefficient_by_axis_microvolt_per_K": {"best conducting": {"300 K": [-707, -508, -313, -133], "600 K": [-773, -575, -376, -179], "900 K": [-800, -602, -403, -204]}, "second": {"300 K": [-755, -557, -361, -174], "600 K": [-817, -618, -420, -220], "900 K": [-836, -638, -439, -237]}, "third": {"300 K": [-738, -540, -345, -169], "600 K": [-808, -609, -411, -212], "900 K": [-824, -626, -427, -224]}}, "conductivity_over_relaxation_time_1e18_per_ohm_m_s": {"300 K": [0.0076, 0.076, 0.74, 6.8], "600 K": [0.0065, 0.065, 0.65, 6.3], "900 K": [0.0059, 0.059, 0.59, 5.7]}, "conductivity_over_relaxation_time_by_axis_1e18_per_ohm_m_s": {"best conducting": {"300 K": [0.012, 0.12, 1.2, 9.9], "600 K": [0.0089, 0.089, 0.88, 8.0], "900 K": [0.0073, 0.073, 0.73, 6.8]}, "second": {"300 K": [0.0053, 0.053, 0.53, 5.5], "600 K": [0.0056, 0.056, 0.56, 5.7], "900 K": [0.0056, 0.056, 0.56, 5.6]}, "third": {"300 K": [0.0052, 0.052, 0.51, 4.9], "600 K": [0.0051, 0.051, 0.51, 5.0], "900 K": [0.0048, 0.048, 0.48, 4.7]}}, "fermi_level_above_the_conduction_band_bottom_eV": {"300 K": [-0.15, -0.1, -0.03, 0.04], "600 K": [-0.37, -0.25, -0.12, 0.01], "900 K": [-0.59, -0.41, -0.23, -0.04]}, "conductivity_mass_in_electron_masses": {"300 K": [3.7, 3.7, 3.8, 4.2], "600 K": [4.3, 4.3, 4.3, 4.5], "900 K": [4.8, 4.8, 4.8, 4.9]}, "seebeck_mass_in_electron_masses": {"300 K": [6.0, 6.0, 6.1, 6.3], "600 K": [5.2, 5.1, 5.1, 4.8], "900 K": [4.1, 4.1, 4.1, 3.8]}, "highest_power_factor_over_relaxation_time_1e10_W_per_m_K2_s": {"300 K": 16, "600 K": 25, "900 K": 28}, "doping_at_that_power_factor_per_cm3": {"300 K": 1e+21, "600 K": 1e+21, "900 K": 1e+21}, "seebeck_coefficient_at_that_power_factor_microvolt_per_K": {"300 K": -156, "600 K": -201, "900 K": -221}, "gap_of_these_bands_eV": 3.23}, "ground_state": {"method": "r²SCAN", "program": "dft", "energy_above_hull_meV_per_atom": 0, "magnetic_order": "none"}, "notes_on_the_results": {"notes": ["The bands have a gap of 3.23 eV, against a gap of 3.69 eV without spin–orbit coupling.", "Within 0.3 eV of their bottom, the conduction bands have minima at a point near k = (0.45, 0.46, −0.1) (one valley) and at the zone-boundary point k = (0.5, 0, 0) (one valley, 0.13 eV higher). Here k is in the reciprocal axes of the conventional cell. Valleys with a barrier of under 15 meV between them count as one.", "The highest power factor is sought among the dopings of 10¹⁷ to 10²¹ per cm³ that give the coefficient the carriers' own sign, and leave the Fermi level within 0.5 eV of the gap. At 600 and 900 K it is still rising at one of those limits.", "The remaining notes are on the crystal's structure and ground state.", "Without spin–orbit coupling, a wide gap in r²SCAN of an oxide of Bi is typically within about 10% of the measured edge of absorption."]}, "run_times": {"this_property": ["r²SCAN+SOC single point with band energies, 3 runs (20 atoms, 36 k-points): from 15 s (bands at 23 k-points) to 85 s (bands at 244 k-points) on 16 vCPUs (AMD EPYC), summing to 2.1 min.", "BoltzTraP2, band interpolation and Boltzmann transport (20 atoms, 9 bands, 275 irreducible k-points): 7 s on 4 vCPUs (Intel Xeon).", "BoltzTraP2, band interpolation and search for valleys (20 atoms, 9 bands, 275 irreducible k-points): 3 s on 4 vCPUs (Intel Xeon).", "Together these used 34 vCPU-minutes."]}}